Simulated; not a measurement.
{"formula": "LiGaCr4Se8", "space_group": "F-43m", "property": "magnetic ground state among collinear orders", "method": {"name": "r²SCAN", "program": "dft", "known_error": "On insulators without a U in our tests, it told rightly whether a magnet has a net moment or is an antiferromagnet in 124 of 135, missed measured ordered moments by 0.4 μB on average, and gave an order to 9 of 22 that really have none. Its competing phases and elements may have used any of our builds. Put on one zero, their energies agreed within 0.13 meV per atom in nine of ten, but about one magnetic run in fifty ended in another state."}, "notes": ["The moments are spins alone, and a site's is that within a sphere whose radius is about 0.4 of its atom's shortest bond.", "A label such as Se1 counts that element's sites, in the structure's order."], "caution": "Some of these results are doubtful; see the notes after them.", "values": {"magnetic_order": "ferromagnetic", "kind_of_order_is_decided_in_this_method": true, "net_moment_μB_per_formula_unit": 12.0, "magnetisation_T": 0.47, "site_moments_μB": {"Ga": 0.03, "Cr": 2.91, "Se1": -0.06, "Se2": -0.12}, "list_of_orders": [{"order": "parallel spins", "energy_meV_per_magnetic_atom": 0}, {"order": "spins opposed in none of the Cr–Cr pairs at 3.60 Å and half at 3.87 Å", "energy_meV_per_magnetic_atom": 2.3}, {"order": "spins opposed in none of the Cr–Cr pairs at 3.60 Å and 2/3 at 3.87 Å", "energy_meV_per_magnetic_atom": 3.2}, {"order": "spins opposed in 2/3 of the Cr–Cr pairs at 3.60 Å and none at 3.87 Å", "energy_meV_per_magnetic_atom": 31}]}, "structure": {"cell": {"a": 10.572}, "sites": [["Li", "4a", 0, 0, 0], ["Ga", "4c", 0.25, 0.25, 0.25], ["Cr", "16e", 0.6295, 0.6295, 0.6295], ["Se", "16e", 0.3839, 0.3839, 0.3839], ["Se", "16e", 0.8646, 0.8646, 0.8646]], "relaxed_in": "r²SCAN", "starting_structure": "a calculated one, made by putting other elements into a structure from the Materials Project or the Crystallography Open Database and relaxing it with the learned potential PET-OMat"}, "ground_state": {"method": "r²SCAN", "program": "dft", "energy_above_hull_meV_per_atom": 0}, "notes_on_the_results": {"notes": ["By their coarse meshes of k-points, the list's energies can be several meV off.", "This is the lowest state found from eight collinear starts. The list's distances and energies, per Cr, are from rougher runs with fewer k-points, on the structure relaxed from parallel spins. With the two compared states relaxed and with the full k-points, the best other state lies 2.0 meV per Cr higher. The gap depends on the magnetic order: on the k-points of the final runs in r²SCAN, an order with opposed spins at +2.0 meV per Cr has a gap about 0.6 eV wider than the given order's. The list leaves out further states, from +39 up.", "Without a U, the gap in r²SCAN of a compound with moments on an open d shell can be several times too narrow."]}}